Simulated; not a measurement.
{"formula": "Cd2SeS", "space_group": "P-4m2", "property": "band gap under pressure", "method": {"name": "r²SCAN+rVV10, from cells of slightly less and more volume with the shape and atoms relaxed, at 0 K", "program": "dft", "known_error": "In our tests of r²SCAN on nine mostly stiff crystals without moments, the gap's dE/d ln V was on average 1.0 eV from the measured one and its dE/dP 7 meV per GPa, though a soft crystal's error per GPa can be many times that."}, "notes": ["The remaining notes are on the crystal's structure and ground state.", "The gap in r²SCAN+rVV10 is typically 20 to 30% too narrow, by our tests."], "values": {"gap_slope_with_pressure_meV_per_GPa": 37.1, "gap_slope_with_log_volume_eV": -2.17, "least_direct_gap_slope_with_log_volume_eV": -2.17, "hydrostatic_bulk_modulus_GPa": 58.4}, "structure": {"cell": {"a": 4.226, "c": 5.973}, "sites": [["Cd", "2g", 0, 0.5, 0.2621], ["Se", "1a", 0, 0, 0], ["S", "1c", 0.5, 0.5, 0.5]], "relaxed_in": "r²SCAN+rVV10", "starting_structure": "a calculated one from the Open Quantum Materials Database"}, "ground_state": {"method": "r²SCAN+rVV10", "program": "dft", "energy_above_hull_meV_per_atom": 7, "band_gap_eV": 1.21, "magnetic_order": "none"}, "notes_on_the_results": {"notes": ["With 2% less and more volume (steps of 0.02 in ln V), and the shape and atoms relaxed, the pressure changes by +1.22 and −1.12 GPa, which is a bulk modulus of 58.4 GPa. Each 1% of volume changes a by 0.33% and c by 0.33%.", "The r²SCAN+rVV10 gap changes by +43 meV when squeezed and by −44 meV when stretched, so dE/d ln V is −2.17 eV and dE/dP is 37.1 meV per GPa.", "The gap stays direct, so the least direct gap has nearly the same slope."]}, "run_times": {"this_property": ["r²SCAN+rVV10 relaxation in a fixed cell, 5 runs (4 atoms, 392 k-points): from 12 s (1 step) to 18 s (2 steps) on 4 vCPUs (AMD EPYC), summing to 72 s.", "r²SCAN+rVV10 single point with band energies, 3 runs (4 atoms, 96 k-points, bands at 64 k-points): 10 s each on 4 vCPUs (AMD EPYC), summing to 30 s.", "Together these used 6.8 vCPU-minutes."]}}